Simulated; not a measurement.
{"formula": "LaNiAs", "space_group": "I4_1md", "property": "relaxed structure and formation energy", "method": {"name": "r²SCAN", "program": "dft", "known_error": "On compounds other than oxides and halides in our tests, it missed measured formation enthalpies by 0.06 eV per atom and volumes by 1.6% on average. Its competing phases and elements may have used one too. Put on one zero, their energies agreed within 0.13 meV per atom in nine of ten, but about one magnetic run in fifty ended in another state."}, "notes": ["A learned potential took the relaxation's first steps, and DFT finished it. No distortion of lower symmetry was looked for, except any that an order of spins or orbitals brings, so the crystal may be unstable against one.", "The hull is built from a list of measured and predicted phases of these elements, in the same method. Most of those were relaxed by a learned potential and then loosely by DFT, which in a few left the potential's cell as it was.", "In our tests the cohesive energies of 22 transition metals missed by 0.4 eV per atom on average, and a compound carries its elements' errors in proportion.", "The states at the Fermi level are averaged over about 0.1 eV.", "The formation energy is relative to double hcp La, ferromagnetic fcc Ni and black As (not its usual form)."], "structure": {"cell": {"a": 4.145, "c": 14.349}, "sites": [["La", "4a", 0, 0, 0], ["Ni", "4a", 0, 0, 0.4134], ["As", "4a", 0, 0, 0.582]], "relaxed_in": "r²SCAN", "before_relaxation": {"source": "a calculated one from the Alexandria database", "space_group": "I4_1md", "cell": {"a": 4.151, "c": 14.447}, "sites": [["La", "4a", 0, 0, 0], ["Ni", "4a", 0, 0, 0.4144], ["As", "4a", 0, 0, 0.5823]]}}, "values": {"formation_energy_eV_per_atom": -1.167, "energy_above_hull_meV_per_atom": 58, "cohesive_energy_eV_per_atom": 4.99, "band_gap_eV": 0.0, "states_at_fermi_level_per_eV_per_atom": 0.51, "unenhanced_sommerfeld_coefficient_mJ_per_K2_per_mol_of_atoms": 1.21, "density_g_per_cm3": 7.34, "volume_Å3_per_atom": 20.54, "magnetic_order": "none", "dimensions_of_bonding": 3, "is_polar": true, "nearest_neighbours_Å": {"Ni–As": 2.38, "La–Ni": 3.13}, "neighbours": {"La": "6 Ni (2 at 3.13 and 4 at 3.18 Å) and 6 As (4 at 3.16 and 2 at 3.18 Å) [LaAs₆ trigonal prism]", "Ni": "3 As (2 at 2.38 and 1 at 2.42 Å) and 6 La (2 at 3.13 and 4 at 3.18 Å) [NiAs₃ trigonal plane]", "As": "3 Ni (2 at 2.38 and 1 at 2.42 Å) and 6 La (4 at 3.16 and 2 at 3.18 Å)"}, "lowest_mixture_of_other_formulas": [{"formula": "LaAs", "space_group": "Fm-3m", "share_of_atoms": 0.667, "formation_energy_eV_per_atom": -1.838, "structure_is_from": "the Materials Project"}, {"formula": "Ni", "share_of_atoms": 0.333}], "energy_above_that_mixture_meV_per_atom": 58}, "notes_on_the_results": {"notes": ["Through its 6 As, La shares faces with 2 La, edges with 6 La and 6 Ni, and corners with 12 La (La–As–La 135 to 136°) and 6 Ni. Through its 3 As, Ni shares edges with 6 La, and corners with 6 La and 6 Ni (Ni–As–Ni 119 to 121°).", "Another structure of this formula, one built by analogy with a form of LaPdAs, in space group P6_3/mmc, lies 11 meV per atom below the crystal. That structure has a formation energy of −1.178 eV per atom and 20.6 Å³ per atom, and is listed with 6 atoms in its primitive cell. On its own mesh of k-points, that structure's gap is zero in r²SCAN.", "No lower state came from starting with parallel or opposed spins."]}, "run_times": {"relaxation_and_ground_state": ["The learned potential PET-OMat, first guess at the structure, which DFT may not use (6 atoms): 10 s on 4 vCPUs (AMD EPYC).", "r²SCAN single point, 8 runs (6 atoms): from 11 s (288 k-points, light settings) to 33 s (800 k-points) on 4 vCPUs (AMD EPYC), summing to 2.8 min.", "r²SCAN single point, 2 runs (spin-polarised, light settings): 15 s (12 atoms, 144 k-points) and 34 s (24 atoms, 72 k-points) on 16 vCPUs (AMD EPYC).", "r²SCAN relaxation (6 atoms, 400 k-points, 6 steps): 28 s on 4 vCPUs (AMD EPYC).", "r²SCAN single point with band energies (6 atoms, 400 k-points, bands at 172 k-points): 37 s on 4 vCPUs (AMD EPYC).", "Together these used 29 vCPU-minutes."]}}